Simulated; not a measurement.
{"formula": "Ca2MgIn8", "space_group": "P4/mmm", "property": "relaxed structure and formation energy", "method": {"name": "r²SCAN", "program": "dft", "known_error": "On alloys and other crystals with few anions or none in our tests, it missed measured formation enthalpies by 0.05 eV per atom and volumes by 1.5% on average. Its competing phases and elements may have used any of our builds. Put on one zero, their energies agreed within 0.13 meV per atom in nine of ten, but about one magnetic run in fifty ended in another state."}, "notes": ["A learned potential took the relaxation's first steps, and DFT finished it. No distortion of lower symmetry was looked for, except any that an order of spins or orbitals brings, so the crystal may be unstable against one.", "The hull is built from a list of measured and predicted phases of these elements, in the same method. Most of those were relaxed by a learned potential and then loosely by DFT, which in a few left the potential's cell as it was.", "The states at the Fermi level are averaged over about 0.1 eV.", "A label such as In1 counts that element's sites, in the structure's order.", "The formation energy is relative to fcc Ca, hcp Mg and tetragonal In.", "Our list of phases has no other structure of this formula, so none was compared."], "values": {"formation_energy_eV_per_atom": -0.304, "energy_above_hull_meV_per_atom": 51, "cohesive_energy_eV_per_atom": 2.58, "band_gap_eV": 0.0, "states_at_fermi_level_per_eV_per_atom": 0.43, "unenhanced_sommerfeld_coefficient_mJ_per_K2_per_mol_of_atoms": 1.02, "density_g_per_cm3": 5.91, "volume_Å3_per_atom": 26.12, "magnetic_order": "none", "dimensions_of_bonding": 3, "is_polar": false, "nearest_neighbours_Å": {"Mg–In": 2.94, "In–In": 3.22, "Ca–In": 3.27}, "neighbours": {"Ca": "12 In (4 at 3.27, 4 at 3.30 and 4 at 3.45 Å)", "Mg": "8 In at 2.94 Å [cube]", "In1": "4 Ca at 3.30 Å and 8 In (4 at 3.35 and 4 at 3.44 Å) [cuboctahedron]", "In2": "8 In (4 at 3.22 and 4 at 3.35 Å) and 4 Ca at 3.45 Å [cuboctahedron]", "In3": "2 Mg at 2.94 Å, 7 In (2 at 3.22, 1 at 3.28 and 4 at 3.44 Å) and 2 Ca at 3.27 Å"}, "shortest_distances_of_other_pairs_Å": {"Ca–Mg": 3.83}, "lowest_mixture_of_other_formulas": [{"formula": "CaIn2", "space_group": "P6_3/mmc", "share_of_atoms": 0.545, "formation_energy_eV_per_atom": -0.594, "structure_is_from": "the Materials Project"}, {"formula": "Mg2In5", "space_group": "P4/mbm", "share_of_atoms": 0.318, "formation_energy_eV_per_atom": -0.096, "structure_is_by_analogy": true}, {"formula": "In", "share_of_atoms": 0.136}], "energy_above_that_mixture_meV_per_atom": 51}, "structure": {"cell": {"a": 4.871, "c": 12.107}, "sites": [["Ca", "2g", 0, 0, 0.316], ["Mg", "1a", 0, 0, 0], ["In", "2e", 0, 0.5, 0.5], ["In", "2h", 0.5, 0.5, 0.3096], ["In", "4i", 0, 0.5, 0.1356]], "relaxed_in": "r²SCAN", "before_relaxation": {"source": "a calculated one from the Alexandria database", "space_group": "P4/mmm", "cell": {"a": 4.847, "c": 12.499}, "sites": [["Ca", "2g", 0, 0, 0.3155], ["Mg", "1a", 0, 0, 0], ["In", "2e", 0, 0.5, 0.5], ["In", "2h", 0.5, 0.5, 0.3122], ["In", "4i", 0, 0.5, 0.1357]]}}, "notes_on_the_results": {"notes": ["The relaxed crystal is itself among the listed phases, one from Alexandria.", "No lower state came from starting with parallel or opposed spins."]}, "run_times": {"relaxation_and_ground_state": ["The learned potential PET-MAD, first guess at the structure, which DFT may not use (11 atoms): 15 s on 4 vCPUs (AMD EPYC).", "r²SCAN single point, 10 runs: from 9 s to 31 s (both of those: 11 atoms, 100 k-points, spin-polarised, light settings) on 4 vCPUs, summing to 2.6 min.", "r²SCAN single point (22 atoms, 75 k-points, spin-polarised, light settings): 10 s on 16 vCPUs (AMD EPYC).", "r²SCAN relaxation (11 atoms, 128 k-points, 5 steps): 14 s on 4 vCPUs (AMD EPYC).", "r²SCAN single point with band energies (11 atoms, 192 k-points, bands at 102 k-points): 54 s on 4 vCPUs (Intel Xeon Platinum 8488C).", "Together these used 19 vCPU-minutes."]}}